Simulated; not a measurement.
{"formula": "TlPbSnBr6", "space_group": "P-31c", "property": "Mössbauer parameters", "of": {"nucleus": "119Sn"}, "method": {"name": "r²SCAN+rVV10", "program": "dft", "known_error": "In our tests its isomer shifts missed 27 measured ones by 0.12 mm/s on average, and its splittings were typically a quarter off, and too large for tin(II)."}, "notes": ["The parameters are for atoms at rest. Velocities are for the γ ray of 23.87 keV. The splitting has the sign of eQVzz, for the excited level's tabulated quadrupole moment Q of −132 mb (Stone, IAEA, INDC(NDS)-0833, 2021).", "The hyperfine field rests on the calculated magnetic order, leaves out its orbital and dipolar parts, and isn't given as a value. At Sb in Pd₂MnSb it was 15% too large (Phys. Rev. C 13, OSTI 7362589).", "The isomer shift is against CaSnO₃ or SnO₂, from the density at the nucleus by a straight line that is fitted to the measured shifts of 27 sites. How well it ranks similar crystals hasn't been tested.", "Spin–orbit coupling is left out, which can move the gradients at and beside Tl, Pb and Sn. In our tests it moved some heavy elements' by next to nothing, and Bi's in Bi₂Se₃ by over half.", "The gradients are those of the magnetic state, whose order, uneven filling of the orbitals or slight distortion can give a site a gradient or an asymmetry that the structure's symmetry forbids.", "The remaining notes are on the crystal's structure and ground state.", "Without spin–orbit coupling, the gap in r²SCAN+rVV10 of a compound of Pb, Bi or Po can be far wider than the real one, as it is in PbTe and Bi₂Te₃.", "r²SCAN+rVV10 can choose the wrong magnetic order, or give one to a crystal that really has none."], "caution": "The crystal's structure or ground state is in some doubt; see the notes after the results.", "values": {"sites": {"Sn": {"isomer_shift_mm_per_s": 2.86, "quadrupole_splitting_mm_per_s": 0.02, "Vzz_1e21_V_per_m2": -0.184, "asymmetry": 0.06, "Vzz_axis": "along c", "contact_hyperfine_field_T": null}}}, "structure": {"cell": {"a": 7.476, "c": 13.599}, "sites": [["Tl", "2b", 0, 0, 0], ["Pb", "2c", "1/3", "2/3", 0.25], ["Sn", "2d", "2/3", "1/3", 0.25], ["Br", "12i", 0.025, 0.3759, 0.6283]], "relaxed_in": "r²SCAN+rVV10", "starting_structure": "a calculated one from the Alexandria database"}, "ground_state": {"method": "r²SCAN+rVV10", "program": "dft", "energy_above_hull_meV_per_atom": 100, "magnetic_order": "antiferromagnetic"}, "notes_on_the_results": {"notes": ["At Sn the calculation gives a contact hyperfine field of size 551.2 T.", "By Löwdin's projections, Sn's valence shell holds 1.61 s and 1.68 p electrons, of which the p orbital along the axis of Vzz holds 0.56 electrons, and the two across it 0.56 each on average. These counts move charge from anions to cations, so they compare only between sites with like neighbours, and to about 0.03 electron. In our tests an imbalance of under 0.2 electron followed the gradient poorly. In a few test crystals an s electron was worth about +3.6 mm/s of shift, and a p electron −0.4.", "The remaining notes are on the crystal's structure and ground state.", "The ground state's band edges weren't searched for again with spin–orbit coupling, so its gap with that may be too wide."]}, "run_times": {"this_property": ["r²SCAN+rVV10 single point with electric field gradients (36 atoms, 96 k-points, spin-polarised): 2.4 min on 16 vCPUs (Intel Xeon).", "r²SCAN+rVV10 single point (36 atoms, 96 k-points, spin-polarised): 4.6 min on 16 vCPUs (Intel Xeon).", "Together these used 1.9 vCPU-hours."]}}